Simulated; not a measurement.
{"property": "capture of carriers at a defect's level", "host": "monoclinic HfO₂", "formula": "HfO2", "space_group": "P2_1/c", "defect": "Br on a site of O", "symbol": "Br_O", "level": "(+1/0)", "lies_on": "site 2 of O's 2 kinds (3 Hf at a mean 2.08 Å in the crystal)", "series": ["Capture at the levels of Br_O in monoclinic HfO₂", "Capture at the (+1/0) level of Br_O in monoclinic HfO₂, alone and with a neighbouring defect", "Capture at the (+1/0) level of defects on a site of O in monoclinic HfO₂", "Capture at the (+1/0) level of Br on an anion's site, in several hosts"], "method": "Every value is calculated by DFT, and not measured, in our plane-wave PAW DFT code. Each is under its method's name: the screened hybrid HSE06; DD-r²SCAN, which is r²SCAN with a share of 1/ε∞ = 0.22 of unscreened exact exchange; the middle-range hybrid HISS; or plain r²SCAN, whose gap is too narrow. The cell has 144 sites, on r²SCAN's lattice, with one mean-value k-point and smooth cutoffs centred on 510 eV (HSE06 and HISS) and 540 eV (DD-r²SCAN and r²SCAN). Each charge's start came from a search of many sites, shapes and spins in r²SCAN and HSE06. HSE06 relaxed those starts. To find two states that a downhill path joins, one charge's structure is then given the other charge and relaxed. Each method relaxed both states at those spins, and followed each along the line through the minima, with closed shells kept unpolarised. Lower electronic states were searched for at both minima's structures, and not at the other points. The points take a looser SCF tolerance than the default, which moved a test's energy by under 0.2 meV. Where the carrier leaves its orbital on the defect, the difference of the two curves is extended as a straight line. Levels have Kumagai and Oba's correction (Phys. Rev. B 89, 195205), and count from that method's own band edges. The ions beyond the cell are added, as a second vibration that a point charge displaces, to the relaxation energies, Huang–Rhys factors, light, barriers and cross-sections. Cross-sections follow Alkauskas, Yan and Van de Walle (Phys. Rev. B 90, 075202), on each method's anharmonic curves. All take HSE06's electron–phonon coupling with the bands within 26 meV of the edge, uncorrected for the cell's charge, and a point charge's Sommerfeld factor at HSE06's harmonic mean mass. That analysis is by our own code. There is no spin–orbit coupling, dispersion term, vibrational entropy or narrowing of the gap by vibrations.", "lab_check": {"result": "This kind missed most of the marks that were set before it was compared with measurements. Only its levels passed. The figures are HSE06's, mostly for Si, Ge and GaN, and no gate oxide or silicon nitride was checked.", "levels": "Passed in HSE06 and DD-r²SCAN, and missed in the other two. 55 of 57 were found, and missed by 0.13 eV on average (10% of the gap), and by up to 0.67. DD-r²SCAN's missed by 0.13, HISS's by 0.18 and r²SCAN's by 0.28. Differences within a host missed by 0.14 eV, which is 90% of their mean size, though those over 0.2 eV had the right sign in 93% of pairs. The only three in oxides (Ga₂O₃ and ZnO) were all about 0.4 eV too shallow (34 to 71% of their depth). HSE06's gaps of GaN and AlN are 8% too narrow, and the other hybrids' 5 to 16% too wide. Oxides' gaps may be further off.", "relaxation_energies": "Missed. 20 were too large by 0.17 eV on average (53% of the measured mean), as an offset and not a factor, and the other hybrids' were larger still. In GaN about 0.07 eV of that comes from how the measured ones are defined. Changes within a host were good to 28%, and those over 0.1 eV had the right sign in 96% of pairs. Ten phonon energies were 37% too low, largely as they leave out the ions beyond the cell.", "light": "Missed. All 16 energies were too low, by 0.45 eV on average (17%; DD-r²SCAN's missed by 12% and HISS's by 11%) and by up to 1.3 in ZnO, though changes over 0.2 eV within a host all had the right sign. Ten widths in GaN were within 11% on average, but their order was unreliable.", "cross_sections": "Missed badly. 30 of 44 got a value. The 16 that release under three times their relaxation energy were off by a median factor of 10, and by up to 10⁵. The other 14 were off by a median factor of about 6,000, and by up to 10¹⁰ or more, nearly all too low, as were all 7 at attractive centres.", "barriers": "Missed. The cross-sections' own had a value for only 11, which missed by 0.02 eV on average, or as much as their size. Of the 16 classical barriers on the curves, 8 were under 0.1 eV, and the rest were 0.12 to 2.3 eV. So a high barrier or a small cross-section here doesn't show that the real capture is slow."}, "known_error": "A random sample, of 69 levels of 25 defects, was repeated in HSE06 in a cell about twice as large, at one k-point. In gaps over 2 eV the levels moved by 0.3% of the gap on average, the relaxation energies by 1.5% of their mean and the barriers by 5% of theirs. In narrower gaps those were 1.3%, 7% and 27%, the last mostly in a few cases. Cross-sections typically moved under twofold, but at worst by over 10⁵ (in Ge). By the later, fuller set of those repeats, about one in nine distances between the minima, and one in seven Huang–Rhys factors, moved by 10% or more. Searching 26 crossings in all coordinates changed their barriers by about 20% of their mean, and lowered 5 by over 0.1 eV. In a small cell, VASP's HSE06 repeated 172 sums of the two relaxation energies to 0.3% of their mean in the wider gaps, and to 0.5% in the narrower. In one more it ended in another electronic state, and was 55% higher. A barrier that rests on an extended curve is rough. Searching 47 defects again, with three times the random moves, found a state that was over 0.1 eV lower at 5 of their 154 stable charges (3%), all in oxides.", "definitions": "Q is the mass-weighted distance along the straight line from the higher charge's minimum (x = 0) to the lower's (x = 1). A charge's relaxation energy is its energy at the other's structure above its own minimum. Its phonon energy is from the cell's curvature along Q about that minimum, and its Huang–Rhys factor counts the phonons in its relaxation. A barrier on the curves is the least classical energy at which the two states meet, with the carrier at its band's edge. Tunnelling or a crossing off the line can make a real activation energy far lower, and a repulsive centre's field adds to it. Marcus's is (released − λ)²/4λ, for the mean relaxation energy λ, where the two are within twofold. A capture is inverted if it releases more than the final charge's relaxation energy. Light's energies are vertical ones, between the level and that band's edge. They're given where they lie in the gap and both charges keep the carrier on the defect, and don't show that it glows. A width is at half height, for a Gaussian. It takes one vibration along the line for all those in the cell, and so is narrower than they would give wherever soft and stiff ones both take part. A cross-section is for direct capture by many phonons alone, into one final structure, and is the coefficient over √(3kT/m), with the density-of-states mass. It leaves out capture through excited or hydrogen-like states, other vibrations, Auger capture and light, so a real one can be far larger. The carrier is taken to be in its band, though many oxides trap holes by themselves. A host's atom between the sites, with an empty site beside it, has sometimes just swung aside by about 1 Å, with its bonds whole. A small v is a vacancy.", "notes_with_values_in_HSE06_unless_they_name_another_method": ["In this host HSE06 traps a hole with no defect, about 0.11 eV from its band's edge. So a defect binds one only by as much as its level is deeper than that."], "band_gap_eV": {"HSE06": 5.72, "DD-r²SCAN": 6.58, "HISS": 6.58, "r²SCAN": 4.59}, "level_above_valence_band_eV": {"HSE06": 5.24, "DD-r²SCAN": 5.74, "HISS": 5.97, "r²SCAN": 4.39}, "distance_between_the_minima_u½Å": {"HSE06": 2.29, "DD-r²SCAN": 2.51, "HISS": 2.44, "r²SCAN": 2.08}, "longest_move_of_an_atom_Å": {"HSE06": 0.17, "DD-r²SCAN": 0.18, "HISS": 0.18, "r²SCAN": 0.16}, "part_of_each_relaxation_energy_from_ions_beyond_the_cell_eV": 0.28, "states": [{"charge": 1, "net_spin_μB": 0, "structure_in_HSE06": "One Br lies 0.76 Å from a 3-fold site of O, with 3 Hf at 2.48 to 2.69 Å and 9 O at 2.61 to 3.05 Å. Only an atom's twelve nearest neighbours are counted, and others may be as near as the last.", "relaxation_energy_eV": {"HSE06": 0.94, "DD-r²SCAN": 1.06, "HISS": 1.06, "r²SCAN": 0.81}, "phonon_energy_meV": {"HSE06": 32, "DD-r²SCAN": 32, "HISS": 33, "r²SCAN": 32}, "Huang_Rhys_factor": {"HSE06": 24.0, "DD-r²SCAN": 28.0, "HISS": 27.0, "r²SCAN": 20.0}}, {"charge": 0, "net_spin_μB": 1, "structure_in_HSE06": "One Br lies 0.75 Å from a 3-fold site of O, with 3 Hf at 2.49 to 2.69 Å and 9 O at 2.60 to 3.04 Å. Only an atom's twelve nearest neighbours are counted, and others may be as near as the last.", "relaxation_is_a_rough_one_from_an_extended_curve_in": "HSE06, DD-r²SCAN, HISS and r²SCAN", "relaxation_energy_eV": {"HSE06": 0.68, "DD-r²SCAN": 0.78, "HISS": 0.81, "r²SCAN": 0.57}, "phonon_energy_meV": {"HSE06": 29, "DD-r²SCAN": 29, "HISS": 30, "r²SCAN": 25}, "Huang_Rhys_factor": {"HSE06": 17.0, "DD-r²SCAN": 20.0, "HISS": 21.0, "r²SCAN": 15.0}}], "electron_capture": {"reaction": "Br_O(+1) + e⁻ → Br_O(0)", "centre": "attractive", "energy_released_eV": {"HSE06": 0.48, "DD-r²SCAN": 0.84, "HISS": 0.6, "r²SCAN": 0.19}, "barrier_rests_on_an_extended_curve_in": "HSE06, DD-r²SCAN, HISS and r²SCAN", "barrier_on_the_curves_eV": {"HSE06": 0.02, "DD-r²SCAN": 0.0, "HISS": 0.02, "r²SCAN": 0.07}, "Marcus's_barrier_eV": {"HSE06": 0.03, "DD-r²SCAN": 0.0, "HISS": 0.03, "r²SCAN": 0.09}, "absorbed_light_that_frees_the_carrier_eV": {"HSE06": 1.42, "DD-r²SCAN": 1.9, "HISS": 1.67, "r²SCAN": 1.0}, "doubts_on_the_cross_section": "A value over 2.7e-14 cm² passes what s-wave scattering allows at 300 K, so it only shows that the capture is very fast.", "direct_multiphonon_cross_section_at_300_K_cm²": {"HSE06": 7.7e-13, "DD-r²SCAN": 1.7e-12, "HISS": 8.5e-13, "r²SCAN": 1.1e-13}, "its_range_among_the_hybrids_in_decades": 0.3, "in_HSE06": {"coupling_eV_per_u½Å": 0.088, "coupling_taken_at": "Br_O(0)", "Sommerfeld_factor_at_300_K": 10.0, "coefficient_at_300_K_cm³_per_s": 7.3e-06, "cross_section_cm²": {"150 K": 1.6e-12, "450 K": 4.9e-13}, "its_activation_energy_near_300_K_eV": -0.03}}, "hole_capture": {"reaction": "Br_O(0) + h⁺ → Br_O(+1)", "centre": "neutral", "energy_released_eV": {"HSE06": 5.24, "DD-r²SCAN": 5.74, "HISS": 5.97, "r²SCAN": 4.39}, "barrier_on_the_curves_eV": {"HSE06": "over 2.5", "DD-r²SCAN": "over 2.5", "HISS": "over 2.5", "r²SCAN": "over 2.5"}, "Marcus's_barrier_eV": {"HSE06": "over 2.5", "DD-r²SCAN": "over 2.5", "HISS": "over 2.5", "r²SCAN": "over 2.5"}, "emitted_light_eV": {"HSE06": 4.3, "DD-r²SCAN": 4.69, "HISS": 4.91, "r²SCAN": 3.58}, "its_width_at_0_K_eV": {"HSE06": 0.51, "DD-r²SCAN": 0.53, "HISS": 0.54, "r²SCAN": 0.5}, "doubts_on_the_cross_section": "In HSE06 the capture releases over three times its relaxation energy, where one vibration gives far too little, and other routes usually take over.", "direct_multiphonon_cross_section_at_300_K_cm²": {"HSE06": "under 1e-24", "DD-r²SCAN": "under 1e-24", "HISS": "under 1e-24", "r²SCAN": "under 1e-24"}, "in_HSE06": {"coupling_eV_per_u½Å": 0.0084, "coupling_taken_at": "Br_O(0)", "Sommerfeld_factor_at_300_K": 1.0}}, "agreement_between_methods": {"the_level_lies": {"in the gap's upper half": "HSE06, DD-r²SCAN, HISS and r²SCAN"}, "the_lower_barrier_on_the_curves_is": {"the electron's": "HSE06, DD-r²SCAN, HISS and r²SCAN"}, "the_electron's_capture_is": {"not inverted": "HSE06, HISS and r²SCAN", "inverted": "DD-r²SCAN"}, "the_hole's_capture_is": {"inverted": "HSE06, DD-r²SCAN, HISS and r²SCAN"}, "range_of_λ_among_the_hybrids_as_percent_of_its_mean": 14}, "atoms_in_HSE06": {"orbital_that_takes_the_carrier": "By Löwdin's projections at x = 0.5 and one k-point, which can make like atoms differ, it has 38% on Hf1 (mostly d), 16% on Hf6 (mostly d) and 6% on Hf5 (mostly d), and 9% on the half of the atoms that is furthest from the defect.", "bonds_and_near_distances_that_change_most_Å_from_+1_to_0": ["Hf1–Hf6 3.21 → 3.05", "O6–Hf5 2.270 → 2.138", "O4–Hf1 2.143 → 2.243", "O5–Hf1 2.163 → 2.236", "O6–Hf1 2.013 → 2.083", "Hf4–O1 2.097 → 2.035", "Hf6–O7 1.992 → 2.042"], "columns": "atom | place at x = 0, in Å from the defect's middle | move to x = 1, in Å | moments at x = 0 and 1, in μB | Bader charges likewise", "nearest_atoms": ["Br1 | 0.00 0.00 0.00 | -0.05 0.00 0.00 | 0.00 0.02 | -0.60 -0.61", "Hf1 | -2.31 0.85 0.35 | -0.02 0.08 0.04 | 0.00 0.38 | 2.67 2.38", "Hf2 | 1.15 -2.20 -0.21 | -0.01 0.01 0.01 | 0.00 0.00 | 2.69 2.68", "O1 | -0.98 2.41 -0.28 | 0.06 0.02 -0.04 | 0.00 0.03 | -1.35 -1.36", "Hf3 | 0.54 0.34 2.61 | -0.01 0.00 -0.01 | 0.00 0.01 | 2.73 2.72", "O2 | 2.02 -0.91 1.55 | -0.01 0.00 -0.01 | 0.00 0.00 | -1.41 -1.41", "O3 | 0.38 -1.50 -2.22 | 0.00 0.00 0.00 | 0.00 0.00 | -1.36 -1.36", "O4 | -2.65 -0.72 -1.07 | -0.02 -0.01 -0.01 | 0.00 0.01 | -1.40 -1.41", "Hf4 | 0.91 3.30 -0.07 | 0.00 0.00 -0.02 | 0.00 0.03 | 2.77 2.75", "O5 | -3.04 -0.80 1.54 | -0.02 -0.03 0.01 | 0.00 0.01 | -1.40 -1.41", "O6 | -3.67 1.92 1.38 | -0.14 -0.02 0.10 | 0.00 0.05 | -1.38 -1.42", "Hf5 | -4.64 0.25 2.57 | 0.02 0.00 0.00 | 0.00 0.04 | 2.76 2.74", "Hf6 | -4.23 3.38 -0.11 | 0.06 -0.06 0.02 | 0.00 0.19 | 2.76 2.64", "O7 | -5.35 4.86 0.63 | 0.02 -0.01 0.00 | 0.00 0.00 | -1.35 -1.36"]}, "curves_in_HSE06": {"columns": "x | Q in u½Å | the cell's energy in eV above its own minimum, of Br_O(+1) | of Br_O(0). Brackets mark a point that the curve leaves out, as one charge's electrons are changing their state there or before it, and a dash one that wasn't obtained.", "points": ["-2.00 | -4.57 | 2.602 | –", "-1.47 | -3.35 | 1.400 | –", "-0.96 | -2.19 | 0.600 | –", "-0.46 | -1.06 | 0.139 | (0.545)", "0.00 | 0.00 | 0.000 | (0.349)", "0.25 | 0.57 | 0.041 | 0.234", "0.50 | 1.14 | 0.164 | 0.116", "0.75 | 1.72 | 0.369 | 0.031", "1.00 | 2.29 | 0.657 | 0.000", "1.54 | 3.52 | 1.559 | 0.165", "2.02 | 4.61 | 2.679 | 0.617", "2.50 | 5.73 | 4.141 | 1.411", "3.01 | 6.89 | 5.984 | 2.608"]}, "host_crystal": {"primitive_cell_Å": ["5.1136 0.0000 -0.0068", "0.0000 5.1816 0.0000", "-0.8647 0.0000 5.2237"], "supercell_matrix": [[-1, 2, -1], [1, 2, 1], [2, -1, -1]], "nearest_image_Å": 12.4, "means_over_directions_in_r²SCAN": {"optical_permittivity": 4.55, "static_permittivity": 17.6, "mean_longitudinal_optical_phonon_meV": 83}, "masses_of_one_band_and_valley_in_HSE06": {"electron": {"density_of_states": 1.6, "harmonic_mean": 1.3}, "hole": {"density_of_states": 3.1, "harmonic_mean": 2.7}}}, "run_times": ["HSE06 relaxation and search for lower electronic states in our DFT code, 3 runs (144 atoms): 28 to 41 s each on one H200.", "HSE06 in our DFT code: both charges' relaxations, the points of both curves, and the searches for lower electronic states (144 atoms): 208 s on one H200.", "HSE06 relaxation of the perfect supercell, and band edges in the primitive cell, in our DFT code (144 atoms): 19 s on one H200.", "HSE06 electron–phonon couplings with the band edges in our DFT code (144 atoms): 157 s on one H200.", "DD-r²SCAN in our DFT code: both charges' relaxations, the points of both curves, and the searches for lower electronic states (144 atoms): 284 s on one H200.", "DD-r²SCAN relaxation of the perfect supercell, and band edges in the primitive cell, in our DFT code (144 atoms): 17 s on one H200.", "HISS in our DFT code: both charges' relaxations, the points of both curves, and the searches for lower electronic states (144 atoms): 293 s on one H200.", "HISS relaxation of the perfect supercell, and band edges in the primitive cell, in our DFT code (144 atoms): 49 s on one H200.", "r²SCAN in our DFT code: both charges' relaxations, the points of both curves, and the searches for lower electronic states (144 atoms): 1,032 s on 32 vCPUs (AMD EPYC).", "r²SCAN relaxation of the perfect supercell, and band edges in the primitive cell, in our DFT code (144 atoms): 20 s on 32 vCPUs (AMD EPYC)."]}